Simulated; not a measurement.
{"formula": "CsPbScCl6", "space_group": "P312", "property": "effective masses", "method": {"name": "r²SCAN+rVV10 without spin–orbit coupling or phonons, as the bare bands' conductivity masses, averaged over each edge's carriers at 300 K", "program": "The DFT code and BoltzTraP2 26.3.1"}, "notes": ["A carrier's mass is the harmonic mean over directions.", "The distance to the next band is the least at one k-point, among the states within 0.1 eV of the edge.", "A density-of-states mass gives the effective density of states at 300 K, and can lie under the conductivity mass where a band isn't parabolic.", "Spin–orbit coupling on its heavy atoms can change the masses markedly.", "Values are capped at 50 mₑ. A heavier mass is only rough, and the interpolation's noise can make it far too light.", "Coordinates of k are in the reciprocal axes of the conventional cell.", "The remaining notes are on the crystal's structure and ground state.", "The gap of a halide in r²SCAN+rVV10 is typically 25 to 35% too narrow, by our tests.", "With spin–orbit coupling a gap in r²SCAN+rVV10 is usually too narrow, so it needn't be nearer the real one than the gap without."], "caution": "Some of these results are doubtful; see the notes after them.", "values": {"electron_mass_mₑ": "over 50", "electron_masses_by_direction_mₑ": {"in the ab plane": "over 50", "along c": "over 50"}, "electron_density_of_states_mass_mₑ": 33, "effective_density_of_conduction_states_at_300_K_per_cm3": 4.7e+21, "conduction_bottom_at": "near k = (0.17, 0.17, 0.08)", "distance_to_the_next_conduction_band_eV": 0.0, "hole_mass_mₑ": 15, "hole_masses_by_direction_mₑ": {"in the ab plane": 12, "along c": 33}, "hole_density_of_states_mass_mₑ": 12, "effective_density_of_valence_states_at_300_K_per_cm3": 9.9e+20, "valence_top_at": "near k = (0.33, 0.33, 0.37)", "distance_to_the_next_valence_band_eV": 0.69}, "structure": {"cell": {"a": 7.099, "c": 7.287}, "sites": [["Cs", "1a", 0, 0, 0], ["Pb", "1d", "1/3", "2/3", 0.5], ["Sc", "1f", "2/3", "1/3", 0.5], ["Cl", "6l", 0.3917, 0.0399, 0.7018]], "relaxed_in": "r²SCAN+rVV10", "starting_structure": "a calculated one from the Alexandria database"}, "ground_state": {"method": "r²SCAN+rVV10", "program": "dft", "energy_above_hull_meV_per_atom": 65, "magnetic_order": "none"}, "notes_on_the_results": {"notes": ["Electrons, whose edge lies at a point near k = (0.17, 0.17, 0.08): 55 mₑ in the ab plane and 61 along c, with a harmonic mean of 57. Their density-of-states mass, with all bands and valleys, is 32.6 mₑ. At the edge's own wavevector, the next band lies 0.05 eV higher. Among the states within 0.1 eV of the edge, that vertical distance falls to zero."], "on_the_method": {"known_error": "We have no test on bands as narrow as its electrons' and holes', whose masses depend strongly on the functional, and whose real carriers often hop as small polarons."}}, "run_times": {"this_property": ["r²SCAN+rVV10 single point with band energies, 2 runs (9 atoms, 4×4×4 k-mesh): 12 s (bands at 1 k-point) and 18 s (bands at 33 k-points) on 4 vCPUs (Intel Xeon).", "r²SCAN+rVV10 single point with band energies, 3 runs (9 atoms, 4×4×4 k-mesh): from 8 s (bands at 121 k-points) to 30 s (bands at 320 k-points) on 16 vCPUs, summing to 60 s.", "BoltzTraP2, band interpolation and Boltzmann transport (9 atoms, 4 bands, 114 irreducible k-points): 3 s on 4 vCPUs (AMD EPYC).", "Together these used 18 vCPU-minutes."]}}